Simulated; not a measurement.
{"formula": "Sr4Cu3In", "space_group": "Pmm2", "property": "electric field gradients and quadrupole couplings", "method": {"name": "r²SCAN", "program": "dft", "known_error": "In our tests on 74 crystals, 83 quadrupole couplings of various elements lay typically 10% from the measured ones, and within 25% four times in five, though small ones can be far off."}, "notes": ["The gradients are for atoms at rest. Vzz is the tensor's principal value of largest size. A coupling is the size of eQVzz/h, for the isotope's tabulated quadrupole moment Q (Stone, IAEA, INDC(NDS)-0833, 2021). A site's number counts its element's sites in the structure's order.", "Spin–orbit coupling is left out, which can move the gradients at and beside In. In our tests it moved some heavy elements' by next to nothing, and Bi's in Bi₂Se₃ by over half."], "caution": "Some of these results are doubtful; see the notes after them.", "structure": {"cell": {"a": 4.556, "b": 4.529, "c": 11.784}, "sites": [["Sr", "1a", 0, 0, 0], ["Sr", "1b", 0, 0.5, 0.3011], ["Sr", "1c", 0.5, 0, 0.5108], ["Sr", "1d", 0.5, 0.5, 0.7792], ["Cu", "1a", 0, 0, 0.6914], ["Cu", "1b", 0, 0.5, 0.5983], ["Cu", "1c", 0.5, 0, 0.2115], ["In", "1d", 0.5, 0.5, 0.0894]], "relaxed_in": "r²SCAN", "starting_structure": "a calculated one from the Alexandria database"}, "values": {"sites": {"Sr1": {"Vzz_1e21_V_per_m2": 3.3, "asymmetry": 0.02, "isotope": "87Sr", "quadrupole_coupling_size_MHz": 24.3, "highest_NQR_line_MHz": 4.05}, "Sr2": {"Vzz_1e21_V_per_m2": -1.33, "asymmetry": 0.94, "isotope": "87Sr", "quadrupole_coupling_size_MHz": 9.83, "highest_NQR_line_MHz": 1.52}, "Sr3": {"Vzz_1e21_V_per_m2": -2.91, "asymmetry": 0.14, "isotope": "87Sr", "quadrupole_coupling_size_MHz": 21.4, "highest_NQR_line_MHz": 3.57}, "Sr4": {"Vzz_1e21_V_per_m2": -1.52, "asymmetry": 0.85, "isotope": "87Sr", "quadrupole_coupling_size_MHz": 11.2, "highest_NQR_line_MHz": 1.75}, "Cu1": {"Vzz_1e21_V_per_m2": -3.46, "asymmetry": 0.93, "Vzz_axis": "along b", "isotope": "63Cu", "quadrupole_coupling_size_MHz": 18.4, "highest_NQR_line_MHz": 10.4}, "Cu2": {"Vzz_1e21_V_per_m2": -3.59, "asymmetry": 0.75, "Vzz_axis": "along b", "isotope": "63Cu", "quadrupole_coupling_size_MHz": 19.1, "highest_NQR_line_MHz": 10.4}, "Cu3": {"Vzz_1e21_V_per_m2": 3.64, "asymmetry": 0.71, "Vzz_axis": "along a", "isotope": "63Cu", "quadrupole_coupling_size_MHz": 19.3, "highest_NQR_line_MHz": 10.5}, "In": {"Vzz_1e21_V_per_m2": 6.24, "asymmetry": 0.09, "isotope": "115In", "quadrupole_coupling_size_MHz": 116, "highest_NQR_line_MHz": 19.4}}}, "ground_state": {"method": "r²SCAN", "program": "dft", "energy_above_hull_meV_per_atom": 82, "magnetic_order": "none"}, "notes_on_the_results": {"notes": ["At Cu3, a coarser mesh of k-points changes the gradient by 5%.", "By Löwdin's projections, Cu1's d orbitals hold 9.79 electrons, and dxy + dx²−y² − (dxz + dyz)/2 − dz² is +0.01, with z along the axis of Vzz; Cu2's d orbitals hold 9.79 electrons, and dxy + dx²−y² − (dxz + dyz)/2 − dz² is +0.01, with z along the axis of Vzz; Cu3's d orbitals hold 9.77 electrons, and dxy + dx²−y² − (dxz + dyz)/2 − dz² is −0.03, with z along the axis of Vzz. These counts move charge from anions to cations, so they compare only between sites with like neighbours, and to about 0.03 electron. A positive imbalance makes Vzz more positive, but uneven p orbitals, which aren't counted, often outweigh it.", "At Sr1, Sr2, Sr3, Sr4 and In, a coarser mesh of k-points may change the gradient by up to a quarter, or by 0.04 × 10²¹ V/m² where it is small.", "Where the asymmetry is near 1, Vzz's sign and axis say little."]}, "run_times": {"this_property": ["r²SCAN single point with electric field gradients, 2 runs (8 atoms): 28 s (792 k-points) and 45 s (1,560 k-points) on 16 vCPUs (AMD EPYC).", "r²SCAN single point (8 atoms, 384 k-points, spin-polarised): 2.2 min on 16 vCPUs (AMD EPYC).", "Together these used 54 vCPU-minutes."]}}